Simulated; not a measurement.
{"material": "amorphous Ti₀.₆La₀.₄O₁.₈ on GaN", "family": "amorphous insulators on GaN and silicon carbide", "design": {"channel": "GaN", "host": "Ti", "guest": "La", "share": 0.4, "nitrogen": 0}, "what": "one periodic stack of amorphous Ti₀.₆La₀.₄O₁.₈ and GaN(0001), with two interfaces", "formula": "Ga120La14Ti21H18N120O72", "method": "Quenched from the melt with the learned potential PET-MAD, and partly relaxed in r²SCAN with the channel's inner planes held. The barriers use this stack's line-up, HSE06 edges for the channel, and dielectric-dependent PBE0 edges for the vibrating glass. The channel is two mirrored halves, whose backs are capped with hydrogen and face each other across a gap.", "check_against_measurements": {"summary": "Barriers for holes were compared with 18 photoemission values from three groups, mostly of simple oxides on GaN. A change of insulator within one group's values was 0.63 eV off, against 1.03 eV for predicting no change, but among the metal oxides alone it was hardly better than predicting no change. Barriers for electrons failed the same check (1.6 eV off, no better than no change), and oxynitrides, the interface's own dipole and the other properties are unchecked.", "properties": {"barrier for holes": {"bar": "missed, with an error in a change of 0.63 eV, where 0.5 was allowed and predicting no change gives 1.03", "least_change_taken_as_resolved": "0.65 eV"}}, "failed": {"barrier for electrons": "an error in a change of 1.63 eV, against a bar of 0.50 and 1.60 for predicting no change"}}, "known_limit": "Against 12 measured cases on GaN and SiC, ten of this method's conduction edges were within about 0.8 eV, as often high as low. MgO's was about 3 eV too low, and that of an oxide of Al and Ti 1.5 eV too high. So a change in the barrier for electrons between insulators was no better than predicting none.", "caveats": ["By our own rule, a cell is partly crystallised if its cations' strongest Bragg peak is over half a perfect crystal's. Glassy ones have 0.15 to 0.4 of it, and some lie between.", "The hybrid's gaps of these glasses can miss those of real films by about 2 eV either way. Silica's is 9.9 eV against a measured 8.9 (Afanas'ev and Stesmans, 2000), and MgO's barriers on GaN are 2.3 eV for holes and 0.1 for electrons, against a measured 1.2 and 2.8 (Supardan and colleagues, 2019)."], "against_photoemission": "This very pair wasn't compared. In the check's TiO₂ on GaN, the insulator's conduction edge over the channel's valence edge is 0.53 eV above one group's measured value, and the barrier for holes is 0.34 eV above one group's measured value. This design may miss by another amount.", "quench_ps": 13.8, "partly_crystallised": false, "strongest_bragg_peak_of_the_cations": 0.256, "barriers_ev": {"electrons": 1.505, "holes": 0.374}, "r2scan_gap_at_one_k_point_ev": 2.408, "largest_force_left_ev_angstrom": 0.088, "structure_from_learned_potential": {"lattice_angstrom": [[9.567, 5.524, 0.0], [-9.567, 5.524, 0.0], [0.0, 0.0, 45.604]], "sites_fractional": [["Ga", 0.0043, 0.5014, 0.6156], ["Ga", 0.1789, 0.8374, 0.6158], ["Ga", 0.0066, 0.0028, 0.6179], ["Ga", 0.1635, 0.3293, 0.6167], ["Ga", 0.3344, 0.6666, 0.6179], ["Ga", 0.3334, 0.1684, 0.6147], ["Ga", 0.501, 0.4969, 0.6166], ["Ga", 0.6665, 0.8338, 0.607], ["Ga", 0.5049, 0.0104, 0.614], ["Ga", 0.6715, 0.3396, 0.6142], ["Ga", 0.8437, 0.6738, 0.6122], ["Ga", 0.8361, 0.1684, 0.6157], ["N", 0.1712, 0.6662, 0.6014], ["N", 0.3385, 0.0055, 0.6002], ["N", 0.1654, 0.1672, 0.6007], ["N", 0.3344, 0.4995, 0.6035], ["N", 0.4999, 0.8365, 0.6016], ["N", 0.5025, 0.3345, 0.601], ["N", 0.6685, 0.6667, 0.601], ["N", 0.8368, 0.0003, 0.602], ["N", 0.6729, 0.1727, 0.6007], ["N", 0.8393, 0.504, 0.6006], ["N", 0.0112, 0.8408, 0.6015], ["N", 0.0006, 0.3334, 0.601], ["Ga", 0.1671, 0.6664, 0.5587], ["Ga", 0.3333, 0.0008, 0.558], ["Ga", 0.1663, 0.1669, 0.5585], ["Ga", 0.3328, 0.4995, 0.5595], ["Ga", 0.4972, 0.8333, 0.5576], ["Ga", 0.4999, 0.3329, 0.5583], ["Ga", 0.6663, 0.6643, 0.5573], ["Ga", 0.8367, 0.0026, 0.5579], ["Ga", 0.6677, 0.1677, 0.5581], ["Ga", 0.8346, 0.4997, 0.5579], ["Ga", 0.003, 0.8358, 0.5585], ["Ga", 0.0006, 0.3338, 0.5585], ["N", 0.0, 0.5, 0.5443], ["N", 0.1667, 0.8333, 0.5443], ["N", 0.0, 0.0, 0.5443], ["N", 0.1667, 0.3333, 0.5443], ["N", 0.3333, 0.6667, 0.5443], ["N", 0.3333, 0.1667, 0.5443], ["N", 0.5, 0.5, 0.5443], ["N", 0.6667, 0.8333, 0.5443], ["N", 0.5, 0.0, 0.5443], ["N", 0.6667, 0.3333, 0.5443], ["N", 0.8333, 0.6667, 0.5443], ["N", 0.8333, 0.1667, 0.5443], ["Ga", 0.0, 0.5, 0.5013], ["Ga", 0.1667, 0.8333, 0.5013], ["Ga", 0.0, 0.0, 0.5013], ["Ga", 0.1667, 0.3333, 0.5013], ["Ga", 0.3333, 0.6667, 0.5013], ["Ga", 0.3333, 0.1667, 0.5013], ["Ga", 0.5, 0.5, 0.5013], ["Ga", 0.6667, 0.8333, 0.5013], ["Ga", 0.5, 0.0, 0.5013], ["Ga", 0.6667, 0.3333, 0.5013], ["Ga", 0.8333, 0.6667, 0.5013], ["Ga", 0.8333, 0.1667, 0.5013], ["N", 0.1667, 0.6667, 0.4873], ["N", 0.3333, 1.0, 0.4873], ["N", 0.1667, 0.1667, 0.4873], ["N", 0.3333, 0.5, 0.4873], ["N", 0.5, 0.8333, 0.4873], ["N", 0.5, 0.3333, 0.4873], ["N", 0.6667, 0.6667, 0.4873], ["N", 0.8333, 1.0, 0.4873], ["N", 0.6667, 0.1667, 0.4873], ["N", 0.8333, 0.5, 0.4873], ["N", 0.0, 0.8333, 0.4873], ["N", 1.0, 0.3333, 0.4873], ["Ga", 0.1667, 0.6667, 0.4444], ["Ga", 0.3333, 1.0, 0.4444], ["Ga", 0.1667, 0.1667, 0.4444], ["Ga", 0.3333, 0.5, 0.4444], ["Ga", 0.5, 0.8333, 0.4444], ["Ga", 0.5, 0.3333, 0.4444], ["Ga", 0.6667, 0.6667, 0.4444], ["Ga", 0.8333, 1.0, 0.4444], ["Ga", 0.6667, 0.1667, 0.4444], ["Ga", 0.8333, 0.5, 0.4444], ["Ga", 0.0, 0.8333, 0.4444], ["Ga", 1.0, 0.3333, 0.4444], ["N", 0.0, 0.5, 0.4304], ["N", 0.1667, 0.8333, 0.4304], ["N", 0.0, 0.0, 0.4304], ["N", 0.1667, 0.3333, 0.4304], ["N", 0.3333, 0.6667, 0.4304], ["N", 0.3333, 0.1667, 0.4304], ["N", 0.5, 0.5, 0.4304], ["N", 0.6667, 0.8333, 0.4304], ["N", 0.5, 0.0, 0.4304], ["N", 0.6667, 0.3333, 0.4304], ["N", 0.8333, 0.6667, 0.4304], ["N", 0.8333, 0.1667, 0.4304], ["Ga", 0.0, 0.5, 0.3874], ["Ga", 0.1667, 0.8333, 0.3874], ["Ga", 0.0, 0.0, 0.3874], ["Ga", 0.1667, 0.3333, 0.3874], ["Ga", 0.3333, 0.6667, 0.3874], ["Ga", 0.3333, 0.1667, 0.3874], ["Ga", 0.5, 0.5, 0.3874], ["Ga", 0.6667, 0.8333, 0.3874], ["Ga", 0.5, 0.0, 0.3874], ["Ga", 0.6667, 0.3333, 0.3874], ["Ga", 0.8333, 0.6667, 0.3874], ["Ga", 0.8333, 0.1667, 0.3874], ["N", 0.1667, 0.6667, 0.3734], ["N", 0.3333, 1.0, 0.3734], ["N", 0.1667, 0.1667, 0.3734], ["N", 0.3333, 0.5, 0.3734], ["N", 0.5, 0.8333, 0.3734], ["N", 0.5, 0.3333, 0.3734], ["N", 0.6667, 0.6667, 0.3734], ["N", 0.8333, 1.0, 0.3734], ["N", 0.6667, 0.1667, 0.3734], ["N", 0.8333, 0.5, 0.3734], ["N", 0.0, 0.8333, 0.3734], ["N", 1.0, 0.3333, 0.3734], ["H", 0.3333, 1.0, 0.351], ["H", 0.1667, 0.1667, 0.351], ["H", 0.3333, 0.5, 0.351], ["H", 0.5, 0.8333, 0.351], ["H", 0.6667, 0.6667, 0.351], ["H", 0.6667, 0.1667, 0.351], ["H", 0.8333, 0.5, 0.351], ["H", 0.0, 0.8333, 0.351], ["H", 1.0, 0.3333, 0.351], ["Ga", 0.0008, 0.4991, 0.0003], ["Ga", 0.1691, 0.8339, 0.0004], ["Ga", 0.0047, 0.0036, 0.0007], ["Ga", 0.1672, 0.3377, 0.9982], ["Ga", 0.3358, 0.6666, 0.0011], ["Ga", 0.3337, 0.1639, 0.0003], ["Ga", 0.5034, 0.5017, 0.0023], ["Ga", 0.6764, 0.8377, 0.0008], ["Ga", 0.501, 0.9973, 0.9991], ["Ga", 0.6689, 0.3356, 0.998], ["Ga", 0.8382, 0.6674, 0.0022], ["Ga", 0.8364, 0.1684, 0.0021], ["N", 0.1669, 0.6662, 0.014], ["N", 0.3362, 0.9992, 0.0144], ["N", 0.1703, 0.1725, 0.0133], ["N", 0.3347, 0.4995, 0.014], ["N", 0.5062, 0.8333, 0.0137], ["N", 0.5013, 0.332, 0.0133], ["N", 0.671, 0.6687, 0.0151], ["N", 0.8389, 0.0029, 0.015], ["N", 0.6658, 0.167, 0.0126], ["N", 0.8343, 0.4986, 0.0143], ["N", 0.0039, 0.836, 0.0141], ["N", 0.0034, 0.3359, 0.0148], ["Ga", 0.1663, 0.6665, 0.057], ["Ga", 0.3339, 0.9998, 0.057], ["Ga", 0.1674, 0.1682, 0.0566], ["Ga", 0.3327, 0.4994, 0.057], ["Ga", 0.5011, 0.8336, 0.0568], ["Ga", 0.5005, 0.3327, 0.0567], ["Ga", 0.6673, 0.6673, 0.0576], ["Ga", 0.8341, 0.0002, 0.0575], ["Ga", 0.666, 0.1668, 0.0564], ["Ga", 0.8332, 0.4991, 0.0571], ["Ga", 0.0009, 0.834, 0.0572], ["Ga", 0.0012, 0.3341, 0.0572], ["N", 0.0, 0.5, 0.071], ["N", 0.1667, 0.8333, 0.071], ["N", 0.0, 0.0, 0.071], ["N", 0.1667, 0.3333, 0.071], ["N", 0.3333, 0.6667, 0.071], ["N", 0.3333, 0.1667, 0.071], ["N", 0.5, 0.5, 0.071], ["N", 0.6667, 0.8333, 0.071], ["N", 0.5, 0.0, 0.071], ["N", 0.6667, 0.3333, 0.071], ["N", 0.8333, 0.6667, 0.071], ["N", 0.8333, 0.1667, 0.071], ["Ga", 0.0, 0.5, 0.1139], ["Ga", 0.1667, 0.8333, 0.1139], ["Ga", 0.0, 0.0, 0.1139], ["Ga", 0.1667, 0.3333, 0.1139], ["Ga", 0.3333, 0.6667, 0.1139], ["Ga", 0.3333, 0.1667, 0.1139], ["Ga", 0.5, 0.5, 0.1139], ["Ga", 0.6667, 0.8333, 0.1139], ["Ga", 0.5, 0.0, 0.1139], ["Ga", 0.6667, 0.3333, 0.1139], ["Ga", 0.8333, 0.6667, 0.1139], ["Ga", 0.8333, 0.1667, 0.1139], ["N", 0.1667, 0.6667, 0.1279], ["N", 0.3333, 1.0, 0.1279], ["N", 0.1667, 0.1667, 0.1279], ["N", 0.3333, 0.5, 0.1279], ["N", 0.5, 0.8333, 0.1279], ["N", 0.5, 0.3333, 0.1279], ["N", 0.6667, 0.6667, 0.1279], ["N", 0.8333, 1.0, 0.1279], ["N", 0.6667, 0.1667, 0.1279], ["N", 0.8333, 0.5, 0.1279], ["N", 0.0, 0.8333, 0.1279], ["N", 1.0, 0.3333, 0.1279], ["Ga", 0.1667, 0.6667, 0.1709], ["Ga", 0.3333, 1.0, 0.1709], ["Ga", 0.1667, 0.1667, 0.1709], ["Ga", 0.3333, 0.5, 0.1709], ["Ga", 0.5, 0.8333, 0.1709], ["Ga", 0.5, 0.3333, 0.1709], ["Ga", 0.6667, 0.6667, 0.1709], ["Ga", 0.8333, 1.0, 0.1709], ["Ga", 0.6667, 0.1667, 0.1709], ["Ga", 0.8333, 0.5, 0.1709], ["Ga", 0.0, 0.8333, 0.1709], ["Ga", 1.0, 0.3333, 0.1709], ["N", 0.0, 0.5, 0.1849], ["N", 0.1667, 0.8333, 0.1849], ["N", 0.0, 0.0, 0.1849], ["N", 0.1667, 0.3333, 0.1849], ["N", 0.3333, 0.6667, 0.1849], ["N", 0.3333, 0.1667, 0.1849], ["N", 0.5, 0.5, 0.1849], ["N", 0.6667, 0.8333, 0.1849], ["N", 0.5, 0.0, 0.1849], ["N", 0.6667, 0.3333, 0.1849], ["N", 0.8333, 0.6667, 0.1849], ["N", 0.8333, 0.1667, 0.1849], ["Ga", 0.0, 0.5, 0.2278], ["Ga", 0.1667, 0.8333, 0.2278], ["Ga", 0.0, 0.0, 0.2278], ["Ga", 0.1667, 0.3333, 0.2278], ["Ga", 0.3333, 0.6667, 0.2278], ["Ga", 0.3333, 0.1667, 0.2278], ["Ga", 0.5, 0.5, 0.2278], ["Ga", 0.6667, 0.8333, 0.2278], ["Ga", 0.5, 0.0, 0.2278], ["Ga", 0.6667, 0.3333, 0.2278], ["Ga", 0.8333, 0.6667, 0.2278], ["Ga", 0.8333, 0.1667, 0.2278], ["N", 0.1667, 0.6667, 0.2418], ["N", 0.3333, 1.0, 0.2418], ["N", 0.1667, 0.1667, 0.2418], ["N", 0.3333, 0.5, 0.2418], ["N", 0.5, 0.8333, 0.2418], ["N", 0.5, 0.3333, 0.2418], ["N", 0.6667, 0.6667, 0.2418], ["N", 0.8333, 1.0, 0.2418], ["N", 0.6667, 0.1667, 0.2418], ["N", 0.8333, 0.5, 0.2418], ["N", 0.0, 0.8333, 0.2418], ["N", 1.0, 0.3333, 0.2418], ["H", 0.3333, 1.0, 0.2642], ["H", 0.1667, 0.1667, 0.2642], ["H", 0.3333, 0.5, 0.2642], ["H", 0.5, 0.8333, 0.2642], ["H", 0.6667, 0.6667, 0.2642], ["H", 0.6667, 0.1667, 0.2642], ["H", 0.8333, 0.5, 0.2642], ["H", 0.0, 0.8333, 0.2642], ["H", 1.0, 0.3333, 0.2642], ["O", 0.672, 0.802, 0.832], ["Ti", 0.9048, 0.2137, 0.8013], ["La", 0.2654, 0.4791, 0.8045], ["O", 0.1579, 0.3682, 0.9575], ["Ti", 0.7459, 0.6706, 0.7353], ["O", 0.5283, 0.4949, 0.6564], ["O", 0.8823, 0.0289, 0.798], ["O", 0.5341, 0.2701, 0.7671], ["O", 0.0463, 0.2899, 0.7711], ["Ti", 0.8876, 0.9608, 0.9314], ["O", 0.3028, 0.5696, 0.8523], ["O", 0.9721, 0.4728, 0.9595], ["O", 0.3029, 0.168, 0.6537], ["O", 0.2414, 0.8372, 0.858], ["Ti", 0.2741, 0.5266, 0.9294], ["Ti", 0.683, 0.6593, 0.9447], ["O", 0.8436, 0.3381, 0.9147], ["Ti", 0.677, 0.2037, 0.675], ["O", 0.799, 0.3031, 0.7849], ["O", 0.1244, 0.4248, 0.7093], ["O", 0.5777, 0.8915, 0.6938], ["La", 0.7499, 0.3716, 0.7386], ["O", 0.6288, 0.339, 0.8256], ["La", 0.8333, 0.5718, 0.8123], ["O", 0.9707, 0.0173, 0.8561], ["O", 0.3078, 0.6969, 0.9086], ["O", 0.7295, 0.8406, 0.9609], ["O", 0.4065, 0.5099, 0.9108], ["O", 0.6752, 0.6872, 0.6938], ["La", 0.1168, 0.5947, 0.8702], ["O", 0.5239, 0.0362, 0.6545], ["Ti", 0.8671, 0.716, 0.8951], ["O", 0.8119, 0.5933, 0.7628], ["O", 0.0201, 0.3064, 0.8307], ["O", 0.3071, 0.9576, 0.9123], ["O", 0.2532, 0.2095, 0.7585], ["La", 0.4124, 0.5453, 0.6978], ["O", 0.959, 0.6215, 0.9053], ["O", 0.4169, 0.077, 0.8297], ["O", 0.3678, 0.7188, 0.7966], ["O", 0.8587, 0.1703, 0.9625], ["La", 0.4702, 0.3226, 0.9249], ["La", 0.8144, 0.9475, 0.6934], ["O", 0.1168, 0.4182, 0.9055], ["Ti", 0.9658, 0.2958, 0.9359], ["O", 0.1829, 0.9022, 0.7636], ["La", 0.3739, 0.0601, 0.7369], ["Ti", 0.1873, 0.0142, 0.933], ["O", 0.5653, 0.4887, 0.7318], ["O", 1.0, 0.8967, 0.9119], ["O", 0.319, 0.6654, 0.9608], ["O", 0.373, 0.6881, 0.658], ["Ti", 0.6097, 0.1767, 0.8008], ["O", 0.0159, 0.1326, 0.717], ["Ti", 0.869, 0.8957, 0.8295], ["La", 0.0273, 0.9802, 0.7611], ["O", 0.225, 0.836, 0.654], ["Ti", 0.3933, 0.9897, 0.8729], ["O", 0.1852, 0.0147, 0.7043], ["La", 0.2391, 0.8304, 0.8054], ["La", 0.1217, 0.2334, 0.8725], ["O", 0.473, 0.47, 0.7948], ["Ti", 0.7105, 0.5585, 0.674], ["Ti", 0.0064, 0.3498, 0.6777], ["O", 0.23, 0.1573, 0.9095], ["O", 0.018, 0.4912, 0.6561], ["O", 0.1817, 0.8398, 0.9594], ["O", 0.3244, 0.1438, 0.9598], ["O", 0.2842, 0.3057, 0.7036], ["O", 0.5232, 0.5237, 0.9616], ["O", 0.1264, 0.3008, 0.6567], ["O", 0.8269, 0.1665, 0.6562], ["O", 0.0266, 0.0091, 0.9598], ["Ti", 0.1541, 0.3058, 0.7363], ["O", 0.3192, 0.295, 0.8429], ["O", 0.0008, 0.0027, 0.6585], ["Ti", 0.4174, 0.8605, 0.6767], ["O", 0.5055, 0.0198, 0.7773], ["O", 0.4765, 0.9554, 0.9592], ["O", 0.9574, 0.8314, 0.8054], ["O", 0.9409, 0.1272, 0.9139], ["Ti", 0.4559, 0.2512, 0.8432], ["Ti", 0.1789, 0.1464, 0.681], ["O", 0.8463, 0.7106, 0.8571], ["O", 0.8144, 0.553, 0.7042], ["O", 0.7035, 0.0984, 0.8169], ["O", 0.857, 0.6791, 0.6525], ["O", 0.3132, 0.8408, 0.7084], ["O", 0.6868, 0.3553, 0.6553], ["O", 0.7403, 0.7869, 0.9098], ["O", 0.0501, 0.6076, 0.8212], ["O", 0.5146, 0.9353, 0.8752], ["O", 0.8314, 0.6553, 0.9611], ["La", 0.5087, 0.7214, 0.8731], ["O", 0.4735, 0.2021, 0.8804], ["Ti", 0.4397, 0.3789, 0.7619], ["Ti", 0.3259, 0.8304, 0.9403], ["Ti", 0.8375, 0.4749, 0.9347], ["O", 0.8382, 0.2898, 0.7004], ["O", 0.6717, 0.3567, 0.9571], ["O", 0.7078, 0.7953, 0.7523], ["O", 0.5766, 0.1903, 0.7067], ["La", 0.0741, 0.7717, 0.6926], ["La", 0.6006, 0.8674, 0.7884], ["O", 0.9182, 0.8243, 0.7207], ["O", 0.3202, 0.4679, 0.7494], ["O", 0.703, 0.5438, 0.914]]}, "structure_after_r2scan": {"lattice_angstrom": [[9.567, 5.524, 0.0], [-9.567, 5.524, 0.0], [0.0, 0.0, 45.604]], "sites_fractional": [["Ga", 0.0011, 0.4986, 0.6156], ["Ga", 0.1757, 0.8356, 0.6153], ["Ga", 0.0041, 0.0001, 0.6184], ["Ga", 0.1601, 0.3268, 0.6167], ["Ga", 0.3303, 0.6642, 0.6178], ["Ga", 0.3307, 0.1673, 0.6154], ["Ga", 0.4985, 0.4961, 0.6169], ["Ga", 0.6647, 0.8323, 0.6076], ["Ga", 0.5025, 0.0088, 0.6144], ["Ga", 0.6691, 0.3392, 0.6145], ["Ga", 0.841, 0.672, 0.612], ["Ga", 0.8334, 0.1668, 0.6161], ["N", 0.1678, 0.6641, 0.6012], ["N", 0.3368, 0.005, 0.6003], ["N", 0.1626, 0.1649, 0.6008], ["N", 0.3317, 0.4976, 0.6034], ["N", 0.4977, 0.835, 0.6017], ["N", 0.5001, 0.3336, 0.6012], ["N", 0.6663, 0.6653, 0.6008], ["N", 0.8351, 0.9992, 0.6021], ["N", 0.6705, 0.1719, 0.6009], ["N", 0.8369, 0.5023, 0.6004], ["N", 0.0085, 0.839, 0.6012], ["N", 0.9978, 0.3309, 0.6008], ["Ga", 0.1665, 0.666, 0.5588], ["Ga", 0.3333, 0.0011, 0.5582], ["Ga", 0.166, 0.1666, 0.5588], ["Ga", 0.3324, 0.4991, 0.5597], ["Ga", 0.4971, 0.8333, 0.558], ["Ga", 0.4995, 0.3328, 0.5586], ["Ga", 0.666, 0.6643, 0.5575], ["Ga", 0.8365, 0.0025, 0.5583], ["Ga", 0.6676, 0.1678, 0.5584], ["Ga", 0.8343, 0.4994, 0.558], ["Ga", 0.0027, 0.8358, 0.5586], ["Ga", 0.0003, 0.3334, 0.5586], ["N", 0.0, 0.5, 0.5443], ["N", 0.1667, 0.8333, 0.5443], ["N", 0.0, 0.0, 0.5443], ["N", 0.1667, 0.3333, 0.5443], ["N", 0.3333, 0.6667, 0.5443], ["N", 0.3333, 0.1667, 0.5443], ["N", 0.5, 0.5, 0.5443], ["N", 0.6667, 0.8333, 0.5443], ["N", 0.5, 0.0, 0.5443], ["N", 0.6667, 0.3333, 0.5443], ["N", 0.8333, 0.6667, 0.5443], ["N", 0.8333, 0.1667, 0.5443], ["Ga", 0.0, 0.5, 0.5013], ["Ga", 0.1667, 0.8333, 0.5013], ["Ga", 0.0, 0.0, 0.5013], ["Ga", 0.1667, 0.3333, 0.5013], ["Ga", 0.3333, 0.6667, 0.5013], ["Ga", 0.3333, 0.1667, 0.5013], ["Ga", 0.5, 0.5, 0.5013], ["Ga", 0.6667, 0.8333, 0.5013], ["Ga", 0.5, 0.0, 0.5013], ["Ga", 0.6667, 0.3333, 0.5013], ["Ga", 0.8333, 0.6667, 0.5013], ["Ga", 0.8333, 0.1667, 0.5013], ["N", 0.1667, 0.6667, 0.4873], ["N", 0.3333, 1.0, 0.4873], ["N", 0.1667, 0.1667, 0.4873], ["N", 0.3333, 0.5, 0.4873], ["N", 0.5, 0.8333, 0.4873], ["N", 0.5, 0.3333, 0.4873], ["N", 0.6667, 0.6667, 0.4873], ["N", 0.8333, 1.0, 0.4873], ["N", 0.6667, 0.1667, 0.4873], ["N", 0.8333, 0.5, 0.4873], ["N", 0.0, 0.8333, 0.4873], ["N", 1.0, 0.3333, 0.4873], ["Ga", 0.1667, 0.6667, 0.4444], ["Ga", 0.3333, 1.0, 0.4444], ["Ga", 0.1667, 0.1667, 0.4444], ["Ga", 0.3333, 0.5, 0.4444], ["Ga", 0.5, 0.8333, 0.4444], ["Ga", 0.5, 0.3333, 0.4444], ["Ga", 0.6667, 0.6667, 0.4444], ["Ga", 0.8333, 1.0, 0.4444], ["Ga", 0.6667, 0.1667, 0.4444], ["Ga", 0.8333, 0.5, 0.4444], ["Ga", 0.0, 0.8333, 0.4444], ["Ga", 1.0, 0.3333, 0.4444], ["N", 0.0, 0.5, 0.4304], ["N", 0.1667, 0.8333, 0.4304], ["N", 0.0, 0.0, 0.4304], ["N", 0.1667, 0.3333, 0.4304], ["N", 0.3333, 0.6667, 0.4304], ["N", 0.3333, 0.1667, 0.4304], ["N", 0.5, 0.5, 0.4304], ["N", 0.6667, 0.8333, 0.4304], ["N", 0.5, 0.0, 0.4304], ["N", 0.6667, 0.3333, 0.4304], ["N", 0.8333, 0.6667, 0.4304], ["N", 0.8333, 0.1667, 0.4304], ["Ga", 0.0, 0.5, 0.3874], ["Ga", 0.1667, 0.8333, 0.3874], ["Ga", 0.0, 0.0, 0.3874], ["Ga", 0.1667, 0.3333, 0.3874], ["Ga", 0.3333, 0.6667, 0.3874], ["Ga", 0.3333, 0.1667, 0.3874], ["Ga", 0.5, 0.5, 0.3874], ["Ga", 0.6667, 0.8333, 0.3874], ["Ga", 0.5, 0.0, 0.3874], ["Ga", 0.6667, 0.3333, 0.3874], ["Ga", 0.8333, 0.6667, 0.3874], ["Ga", 0.8333, 0.1667, 0.3874], ["N", 0.1667, 0.6667, 0.3734], ["N", 0.3333, 1.0, 0.3734], ["N", 0.1667, 0.1667, 0.3734], ["N", 0.3333, 0.5, 0.3734], ["N", 0.5, 0.8333, 0.3734], ["N", 0.5, 0.3333, 0.3734], ["N", 0.6667, 0.6667, 0.3734], ["N", 0.8333, 1.0, 0.3734], ["N", 0.6667, 0.1667, 0.3734], ["N", 0.8333, 0.5, 0.3734], ["N", 0.0, 0.8333, 0.3734], ["N", 1.0, 0.3333, 0.3734], ["H", 0.3333, 1.0, 0.351], ["H", 0.1667, 0.1667, 0.351], ["H", 0.3333, 0.5, 0.351], ["H", 0.5, 0.8333, 0.351], ["H", 0.6667, 0.6667, 0.351], ["H", 0.6667, 0.1667, 0.351], ["H", 0.8333, 0.5, 0.351], ["H", 0.0, 0.8333, 0.351], ["H", 1.0, 0.3333, 0.351], ["Ga", 0.9968, 0.4976, 0.9998], ["Ga", 0.1657, 0.8324, 0.0005], ["Ga", 0.0014, 0.0028, 0.0004], ["Ga", 0.163, 0.3366, 0.9978], ["Ga", 0.332, 0.6653, 0.0008], ["Ga", 0.3301, 0.1627, 0.0], ["Ga", 0.4998, 0.5003, 0.0022], ["Ga", 0.6729, 0.8364, 0.0008], ["Ga", 0.4971, 0.9957, 0.9987], ["Ga", 0.665, 0.3345, 0.9978], ["Ga", 0.8347, 0.6663, 0.0019], ["Ga", 0.8329, 0.1666, 0.0016], ["N", 0.1634, 0.6646, 0.0141], ["N", 0.3331, 0.9983, 0.0143], ["N", 0.1669, 0.1715, 0.0133], ["N", 0.3311, 0.4983, 0.014], ["N", 0.5027, 0.832, 0.0136], ["N", 0.4979, 0.3308, 0.0135], ["N", 0.6679, 0.6674, 0.0152], ["N", 0.836, 0.0016, 0.0151], ["N", 0.6626, 0.1657, 0.0125], ["N", 0.8311, 0.4976, 0.0143], ["N", 0.0008, 0.8351, 0.0141], ["N", 0.9994, 0.3345, 0.0146], ["Ga", 0.1656, 0.6661, 0.0568], ["Ga", 0.3337, 0.9999, 0.0568], ["Ga", 0.1669, 0.1682, 0.0563], ["Ga", 0.3322, 0.4992, 0.0568], ["Ga", 0.5006, 0.8335, 0.0566], ["Ga", 0.5001, 0.3325, 0.0565], ["Ga", 0.667, 0.6672, 0.0575], ["Ga", 0.8339, 0.0002, 0.0574], ["Ga", 0.6655, 0.1667, 0.0561], ["Ga", 0.8329, 0.499, 0.0568], ["Ga", 0.0004, 0.8338, 0.057], ["Ga", 0.0007, 0.334, 0.0569], ["N", 0.0, 0.5, 0.071], ["N", 0.1667, 0.8333, 0.071], ["N", 0.0, 0.0, 0.071], ["N", 0.1667, 0.3333, 0.071], ["N", 0.3333, 0.6667, 0.071], ["N", 0.3333, 0.1667, 0.071], ["N", 0.5, 0.5, 0.071], ["N", 0.6667, 0.8333, 0.071], ["N", 0.5, 0.0, 0.071], ["N", 0.6667, 0.3333, 0.071], ["N", 0.8333, 0.6667, 0.071], ["N", 0.8333, 0.1667, 0.071], ["Ga", 0.0, 0.5, 0.1139], ["Ga", 0.1667, 0.8333, 0.1139], ["Ga", 0.0, 0.0, 0.1139], ["Ga", 0.1667, 0.3333, 0.1139], ["Ga", 0.3333, 0.6667, 0.1139], ["Ga", 0.3333, 0.1667, 0.1139], ["Ga", 0.5, 0.5, 0.1139], ["Ga", 0.6667, 0.8333, 0.1139], ["Ga", 0.5, 0.0, 0.1139], ["Ga", 0.6667, 0.3333, 0.1139], ["Ga", 0.8333, 0.6667, 0.1139], ["Ga", 0.8333, 0.1667, 0.1139], ["N", 0.1667, 0.6667, 0.1279], ["N", 0.3333, 1.0, 0.1279], ["N", 0.1667, 0.1667, 0.1279], ["N", 0.3333, 0.5, 0.1279], ["N", 0.5, 0.8333, 0.1279], ["N", 0.5, 0.3333, 0.1279], ["N", 0.6667, 0.6667, 0.1279], ["N", 0.8333, 1.0, 0.1279], ["N", 0.6667, 0.1667, 0.1279], ["N", 0.8333, 0.5, 0.1279], ["N", 0.0, 0.8333, 0.1279], ["N", 1.0, 0.3333, 0.1279], ["Ga", 0.1667, 0.6667, 0.1709], ["Ga", 0.3333, 1.0, 0.1709], ["Ga", 0.1667, 0.1667, 0.1709], ["Ga", 0.3333, 0.5, 0.1709], ["Ga", 0.5, 0.8333, 0.1709], ["Ga", 0.5, 0.3333, 0.1709], ["Ga", 0.6667, 0.6667, 0.1709], ["Ga", 0.8333, 1.0, 0.1709], ["Ga", 0.6667, 0.1667, 0.1709], ["Ga", 0.8333, 0.5, 0.1709], ["Ga", 0.0, 0.8333, 0.1709], ["Ga", 1.0, 0.3333, 0.1709], ["N", 0.0, 0.5, 0.1849], ["N", 0.1667, 0.8333, 0.1849], ["N", 0.0, 0.0, 0.1849], ["N", 0.1667, 0.3333, 0.1849], ["N", 0.3333, 0.6667, 0.1849], ["N", 0.3333, 0.1667, 0.1849], ["N", 0.5, 0.5, 0.1849], ["N", 0.6667, 0.8333, 0.1849], ["N", 0.5, 0.0, 0.1849], ["N", 0.6667, 0.3333, 0.1849], ["N", 0.8333, 0.6667, 0.1849], ["N", 0.8333, 0.1667, 0.1849], ["Ga", 0.0, 0.5, 0.2278], ["Ga", 0.1667, 0.8333, 0.2278], ["Ga", 0.0, 0.0, 0.2278], ["Ga", 0.1667, 0.3333, 0.2278], ["Ga", 0.3333, 0.6667, 0.2278], ["Ga", 0.3333, 0.1667, 0.2278], ["Ga", 0.5, 0.5, 0.2278], ["Ga", 0.6667, 0.8333, 0.2278], ["Ga", 0.5, 0.0, 0.2278], ["Ga", 0.6667, 0.3333, 0.2278], ["Ga", 0.8333, 0.6667, 0.2278], ["Ga", 0.8333, 0.1667, 0.2278], ["N", 0.1667, 0.6667, 0.2418], ["N", 0.3333, 1.0, 0.2418], ["N", 0.1667, 0.1667, 0.2418], ["N", 0.3333, 0.5, 0.2418], ["N", 0.5, 0.8333, 0.2418], ["N", 0.5, 0.3333, 0.2418], ["N", 0.6667, 0.6667, 0.2418], ["N", 0.8333, 1.0, 0.2418], ["N", 0.6667, 0.1667, 0.2418], ["N", 0.8333, 0.5, 0.2418], ["N", 0.0, 0.8333, 0.2418], ["N", 1.0, 0.3333, 0.2418], ["H", 0.3333, 1.0, 0.2642], ["H", 0.1667, 0.1667, 0.2642], ["H", 0.3333, 0.5, 0.2642], ["H", 0.5, 0.8333, 0.2642], ["H", 0.6667, 0.6667, 0.2642], ["H", 0.6667, 0.1667, 0.2642], ["H", 0.8333, 0.5, 0.2642], ["H", 0.0, 0.8333, 0.2642], ["H", 1.0, 0.3333, 0.2642], ["O", 0.6631, 0.8062, 0.8327], ["Ti", 0.9013, 0.2176, 0.8002], ["La", 0.2605, 0.4825, 0.8036], ["O", 0.1482, 0.365, 0.9576], ["Ti", 0.7404, 0.6825, 0.7356], ["O", 0.5285, 0.505, 0.6565], ["O", 0.8733, 0.0304, 0.798], ["O", 0.5349, 0.2821, 0.7661], ["O", 0.0419, 0.2831, 0.7698], ["Ti", 0.8772, 0.9597, 0.9314], ["O", 0.2881, 0.559, 0.8528], ["O", 0.9626, 0.4698, 0.9594], ["O", 0.2995, 0.1744, 0.6539], ["O", 0.2248, 0.8287, 0.8593], ["Ti", 0.2612, 0.5234, 0.9292], ["Ti", 0.6749, 0.6568, 0.9446], ["O", 0.8312, 0.3319, 0.915], ["Ti", 0.6705, 0.2043, 0.6749], ["O", 0.7974, 0.3073, 0.7825], ["O", 0.1202, 0.438, 0.709], ["O", 0.5562, 0.8705, 0.6932], ["La", 0.7439, 0.3821, 0.7373], ["O", 0.6168, 0.3325, 0.8251], ["La", 0.814, 0.5741, 0.8123], ["O", 0.9673, 0.018, 0.8562], ["O", 0.2918, 0.6909, 0.9088], ["O", 0.721, 0.838, 0.9611], ["O", 0.3937, 0.5052, 0.9109], ["O", 0.6812, 0.6998, 0.6929], ["La", 0.0997, 0.5854, 0.8694], ["O", 0.5181, 0.0345, 0.6547], ["Ti", 0.8551, 0.7142, 0.8949], ["O", 0.8028, 0.6017, 0.763], ["O", 0.0171, 0.3116, 0.8294], ["O", 0.2949, 0.9549, 0.9129], ["O", 0.2577, 0.2236, 0.7572], ["La", 0.4227, 0.5714, 0.6979], ["O", 0.9448, 0.616, 0.9052], ["O", 0.3938, 0.0653, 0.831], ["O", 0.3547, 0.7224, 0.7982], ["O", 0.849, 0.1614, 0.9621], ["La", 0.4599, 0.3207, 0.9246], ["La", 0.8064, 0.9574, 0.6925], ["O", 0.1034, 0.412, 0.9056], ["Ti", 0.954, 0.289, 0.9351], ["O", 0.1792, 0.9192, 0.7652], ["La", 0.3701, 0.0676, 0.7376], ["Ti", 0.1765, 0.0132, 0.9328], ["O", 0.5657, 0.4957, 0.7294], ["O", 0.9883, 0.893, 0.9126], ["O", 0.3106, 0.6629, 0.9609], ["O", 0.3567, 0.6837, 0.6577], ["Ti", 0.6146, 0.1884, 0.7989], ["O", 0.0156, 0.1551, 0.7121], ["Ti", 0.8604, 0.8999, 0.8294], ["La", 0.0297, 0.0016, 0.7622], ["O", 0.2196, 0.839, 0.6535], ["Ti", 0.3777, 0.9833, 0.8732], ["O", 0.1801, 0.0313, 0.7058], ["La", 0.2168, 0.8287, 0.8065], ["La", 0.1163, 0.2368, 0.8713], ["O", 0.4706, 0.4781, 0.7939], ["Ti", 0.7093, 0.5638, 0.6743], ["Ti", 0.9997, 0.3443, 0.6786], ["O", 0.219, 0.1559, 0.9094], ["O", 0.0055, 0.4781, 0.6555], ["O", 0.1723, 0.8349, 0.9598], ["O", 0.3169, 0.1439, 0.9598], ["O", 0.2833, 0.3222, 0.7026], ["O", 0.5154, 0.522, 0.9618], ["O", 0.1159, 0.293, 0.6561], ["O", 0.816, 0.1568, 0.6565], ["O", 0.0187, 0.0081, 0.9598], ["Ti", 0.1564, 0.3221, 0.734], ["O", 0.3099, 0.2888, 0.8417], ["O", 0.9958, 0.9932, 0.6589], ["Ti", 0.4005, 0.8585, 0.6763], ["O", 0.5051, 0.0292, 0.7767], ["O", 0.4675, 0.9512, 0.9592], ["O", 0.9485, 0.8349, 0.8056], ["O", 0.9326, 0.1256, 0.9132], ["Ti", 0.4433, 0.2414, 0.8432], ["Ti", 0.1753, 0.1606, 0.681], ["O", 0.8306, 0.7085, 0.8571], ["O", 0.8223, 0.5703, 0.7042], ["O", 0.7041, 0.1096, 0.8167], ["O", 0.8541, 0.6794, 0.652], ["O", 0.3001, 0.8486, 0.7078], ["O", 0.6825, 0.3572, 0.6555], ["O", 0.7299, 0.7855, 0.9099], ["O", 0.0278, 0.6054, 0.8218], ["O", 0.5009, 0.9315, 0.8762], ["O", 0.8229, 0.6522, 0.9611], ["La", 0.4946, 0.7178, 0.8731], ["O", 0.4626, 0.1987, 0.8808], ["Ti", 0.4395, 0.3895, 0.7605], ["Ti", 0.3154, 0.8274, 0.9402], ["Ti", 0.8285, 0.4716, 0.9346], ["O", 0.8303, 0.2875, 0.7003], ["O", 0.6621, 0.3555, 0.9574], ["O", 0.6773, 0.788, 0.7518], ["O", 0.5707, 0.1913, 0.7063], ["La", 0.0643, 0.7965, 0.6914], ["La", 0.5873, 0.8702, 0.7892], ["O", 0.9096, 0.8448, 0.7229], ["O", 0.3196, 0.4812, 0.7484], ["O", 0.6915, 0.5417, 0.914]]}, "definitions": "The barrier for holes is the channel's valence edge less the insulator's, and that for electrons is the insulator's conduction edge less the channel's. By our own rule, the glass's valence edge passes over one filled level for every 20 anions, which in oxides usually puts it 0.2 to 0.7 eV under the highest, and with nitrogen can put it further. Its conduction edge passes over up to as many empty levels that are spread over fewer than ten atoms.", "run_times": ["r²SCAN and HSE06 on the channel's crystal (4 atoms): 11 s on 16 vCPUs (Intel Xeon).", "melt, quench and vibrations of the glass with PET-MAD, 6 runs (98 atoms): 758 to 932 s each on 4 vCPUs (Intel Xeon).", "r²SCAN relaxation of the glass in the DFT code, 6 runs (98 atoms): 260 to 879 s each on 16 vCPUs (AMD EPYC, Intel Xeon).", "levels of the glass in the DFT code, once with HSE06 and twice with dielectric-dependent PBE0, 6 runs (98 atoms): 252 to 942 s each on 16 vCPUs (AMD EPYC, Intel Xeon).", "melt and quench of the insulator on the channel with PET-MAD, 10 runs (275 atoms): 605 to 1,850 s each on 16 vCPUs (AMD EPYC, Intel Xeon).", "r²SCAN relaxation of the stack in the DFT code, 10 runs (365 atoms): 373 to 986 s each on 16 vCPUs (AMD EPYC, Intel Xeon)."]}